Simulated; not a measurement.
{"formula": "Na2In3GaBr6", "space_group": "C2/m", "property": "orbital make-up of the electronic states", "method": {"name": "r²SCAN+rVV10, with Löwdin's projections of the states", "program": "our DFT code", "known_error": "In our tests on 61 crystals, our DFT code and VASP agreed within 0.05 eV on a centre and 1 point on a share nine times in ten, but another choice of orbitals often changes a share by 10 to 60% of itself, and typically moves a centre by 0.1 eV, or by 0.3 for an early metal's d and 0.7 for a metal's p."}, "notes": ["Our DFT code projects the states on free atoms' orbitals, made orthogonal by Löwdin's method, and our own script averages over energy, so counts and shares are approximate.", "A shell's centre is the mean energy of the middle 80% of its filled states, over all its element's atoms, and its marks are the means around their 10% and 90% points. Its count includes its share of the bonds, so a formally empty shell has one too.", "Energies are from the valence-band top, and states are counted down to −17 eV. A shell may have gaps between its marks, so its centre is a mean and needn't be a level. Weight in a distant band can pull a mark far out, and the centre too.", "The shares of the highest filled and the lowest empty state are means over any states that are degenerate with them. Those within 0.3 eV can differ, since a flatter band nearby can outweigh that state.", "The rest of the states lies in shells that aren't named, such as most elements' outer s, or in no orbital, as between the atoms. Most metals' empty p shells aren't projected on, so their neighbours' counts and shares take in part of that weight.", "These states are calculated without spin–orbit coupling, which would split Br 4p and In 5p.", "The remaining notes are on the crystal's structure and ground state.", "The gap of a halide in r²SCAN+rVV10 is typically 25 to 35% too narrow, by our tests."], "values": {"filled_shells": {"In 5s": {"electrons_per_atom": 1.9, "centre_eV": -2.98, "lower_mark_eV": -5.1, "upper_mark_eV": -0.7}, "In 5p": {"electrons_per_atom": 0.9, "centre_eV": null, "lower_mark_eV": null, "upper_mark_eV": -2.3}, "Ga 4s": {"electrons_per_atom": 1.9, "centre_eV": -3.66, "lower_mark_eV": -5.6, "upper_mark_eV": -0.6}, "Ga 4p": {"electrons_per_atom": 0.9, "centre_eV": null, "lower_mark_eV": null, "upper_mark_eV": -1.6}, "Br 4p": {"electrons_per_atom": 5.5, "centre_eV": -2.96, "lower_mark_eV": -4.4, "upper_mark_eV": -1.6}}, "shares_within_0.3_eV_of_the_valence_band_top_percent": {"Br 4p": 49, "In 5s": 25, "Ga 4s": 21, "In 5p": 2, "Ga 4p": 1, "the rest": 2}, "shares_within_0.3_eV_of_the_conduction_band_bottom_percent": {"In 5p": 60, "Ga 4p": 19, "Br 4p": 8, "In 5s": 1, "the rest": 12}, "shares_of_the_highest_filled_state_percent": {"Br 4p": 51, "In 5s": 27, "Ga 4s": 21, "the rest": 1}, "shares_of_the_lowest_empty_state_percent": {"In 5p": 60, "Ga 4p": 22, "Br 4p": 5, "the rest": 13}}, "structure": {"cell": {"a": 19.667, "b": 4.334, "c": 9.079, "beta": 106.58}, "sites": [["Na", "4i", 0.3299, 0, 0.1687], ["In", "2a", 0, 0, 0], ["In", "4i", 0.335, 0, 0.6792], ["Ga", "2c", 0, 0, 0.5], ["Br", "4i", 0.1696, 0, 0.6028], ["Br", "4i", 0.1745, 0, 0.0604], ["Br", "4i", 0.4845, 0, 0.2541]], "relaxed_in": "r²SCAN+rVV10", "starting_structure": "a calculated one from the Alexandria database"}, "ground_state": {"method": "r²SCAN+rVV10", "program": "our DFT code", "energy_above_hull_meV_per_atom": 82, "magnetic_order": "none"}, "notes_on_the_results": {"notes": ["Part of In 5p lies far down, among the s bands, which pull its lower mark down to −15.1 eV, and can pull its centre too, which comes out at −4.85 eV, so neither is given as a value.", "Part of Ga 4p lies far down, among the s bands, which pull its lower mark down to −15.1 eV, and can pull its centre too, which comes out at −4.78 eV, so neither is given as a value."]}, "run_times": {"this_property": ["Our DFT code, r²SCAN+rVV10 single point with density of states (12 atoms, 108 k-points, 1,183-point k-mesh for the density of states): 59 s on 16 vCPUs (Intel Xeon)."]}}